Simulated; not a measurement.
{"formula": "C10H18MnN2O8", "space_group": "P2_1/c", "property": "surface energy and band edges", "of": {"face": "(0 1 0)", "termination": "2 H (out of 3 H), with CH (out of CH2O) at 0.49 Å, H at 1.57 Å, HN at 1.91 Å, CH at 2.31 Å, HO (out of CH2O) at 2.49 Å, CO at 2.76 Å, H (out of 3 H) at 2.98 Å and CO2 at 3.53 Å beneath it as cut"}, "method": {"name": "r²SCAN+rVV10 on a slab, with HSE06 for the band edges that are marked so", "program": "dft", "known_error": "Magnets with a gap are untested, and on ten faces of other crystals ionisation energies were on average 0.8 eV too low in r²SCAN and 0.4 eV off in HSE06, and up to 1.7 and 1.1 too low."}, "notes": ["The slab was started in the crystal's magnetic order, and no other was tried at the face.", "Layers, chains or molecules can stay where the learned potential left them, with forces under the limit, so the outer atoms' moves are unsure.", "The moments are sizes, for each element's outermost atoms, however deep those lie. Each is within a sphere whose radius is about 0.4 of its atom's shortest bond, so a change in that bond at the face changes the value by that alone.", "The cut isn't flat, but goes round some atoms.", "The cut breaks only hydrogen bonds, 3.3 H···O (1.68 Å) per nm², for the two new faces together.", "The slab's atoms weren't shaken in DFT, so any distortion that orders the orbitals at the face may have been missed. In our tests with a U on six faces whose ions have a choice of orbitals, shaking lowered two surface energies, by 12 and 23%.", "The slab is bare and stoichiometric. A learned potential (PET-OMat) chose its cut and starting positions, from which r²SCAN+rVV10 relaxed it, with its middle held. A reconstruction may have been missed.", "The remaining notes are on the crystal's structure and ground state.", "Without a U, the gap in r²SCAN+rVV10 of a compound with moments on an open d shell can be several times too narrow.", "r²SCAN+rVV10 can choose the wrong magnetic order, or give one to a crystal that really has none."], "caution": "Some of these results are doubtful; see the notes after them.", "structure": {"cell": {"a": 8.387, "b": 11.926, "c": 8.032, "beta": 115.36}, "sites": [["N", "4e", 0.4284, 0.2171, 0.0145], ["H", "4e", 0.1281, 0.663, 0.7503], ["H", "4e", 0.1207, 0.7136, 0.5635], ["H", "4e", 0.165, 0.2434, 0.9316], ["H", "4e", 0.3302, 0.125, 0.4063], ["H", "4e", 0.3097, 0.6834, 0.3063], ["H", "4e", 0.3781, 0.626, 0.5292], ["H", "4e", 0.4529, 0.5647, 0.3737], ["H", "4e", 0.4724, 0.665, 0.1086], ["H", "4e", 0.5376, 0.124, 0.6072], ["Mn", "2a", 0, 0, 0], ["C", "4e", 0.0102, 0.0351, 0.3864], ["C", "4e", 0.038, 0.5772, 0.9696], ["C", "4e", 0.2693, 0.1798, -0.0142], ["C", "4e", 0.4191, 0.6431, 0.4197], ["C", "4e", 0.4568, 0.1669, 0.4781], ["O", "4e", 0.0236, 0.0792, 0.2517], ["O", "4e", 0.0844, 0.6704, 0.9331], ["O", "4e", 0.1493, 0.6454, 0.6408], ["O", "4e", 0.2389, 0.0815, 0.0158]], "relaxed_in": "r²SCAN+rVV10", "starting_structure": "a measured one from the Crystallography Open Database", "slab": {"atoms": 312, "thickness_A": 23.9, "surface_cell": {"a": 8.78, "b": 13.88, "gamma": 87.3}}}, "values": {"surface_energy_J_per_m2": 0.22, "ionisation_energy_eV": 3.74, "electron_affinity_eV": 1.38, "ionisation_energy_hse06_eV": 4.89, "electron_affinity_hse06_eV": 0.93, "gap_at_face_eV": 2.36, "tensile_surface_stress_averaged_over_directions_N_per_m": -0.1, "outer_atoms_move_out_from_slab_middle_A": {"H": {"least": -1.37, "greatest": -0.62}}, "moment_within_spheres_of_topmost_atoms_μB": {"Mn": 4.22}, "their_moment_within_spheres_in_the_crystal_μB": {"Mn": 4.24}}, "ground_state": {"method": "r²SCAN+rVV10", "program": "dft", "energy_above_hull_meV_per_atom": 182, "magnetic_order": "antiferromagnetic"}, "notes_on_the_results": {"notes": ["Relaxing moves H atoms by up to 2.1 Å, so the values are of a face that has rearranged, and may no longer end as it was cut.", "The remaining notes are on the crystal's structure and ground state.", "The crystal's relaxation moved far from the starting structure.", "The spins lie 7.2 Å or more apart and hardly couple, so they would be paramagnetic at all but the lowest temperatures."]}, "run_times": {"this_property": ["The learned potential PET-OMat, first guess at the structure, which DFT may not use (156 atoms): 43 s on 4 vCPUs (AMD EPYC).", "The learned potential PET-OMat, screening and relaxations of candidate slabs, 2 runs: 12 s (at most 96 atoms) and 10 min (at most 200 atoms, 2 faces) on 16 vCPUs (AMD EPYC).", "r²SCAN+rVV10 relaxation in a fixed cell, 2 runs (4 k-points, spin-polarised, cell with vacuum): 7.8 min (156 atoms, 18 steps) and 20 min (312 atoms, 13 steps) on 16 vCPUs (Intel Xeon).", "r²SCAN+rVV10 single point, 4 runs (spin-polarised): from 66 s (156 atoms, 2 k-points, cell with vacuum) to 4.7 min (312 atoms, 6 k-points, cell with vacuum) on 16 vCPUs (Intel Xeon), summing to 10 min.", "r²SCAN+rVV10 single point with band energies, 2 runs (6 k-points, spin-polarised): 44 s (156 atoms, bands at 1 k-point) and 26 min (312 atoms, bands at 17 k-points, cell with vacuum) on 16 vCPUs (Intel Xeon).", "HSE06 single point with band energies (156 atoms, 4 k-points, bands at 3 k-points, spin-polarised): 3.3 min on 32 vCPUs (AMD EPYC).", "HSE06 single point (156 atoms, 2 k-points, spin-polarised, cell with vacuum): 3.6 min on 16 vCPUs (AMD EPYC).", "Together these used 23 vCPU-hours."]}}